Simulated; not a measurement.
{"series": "Responses to fields and strains: Hf0.5Zr0.5O2 with 2 X on cation sites and 1 anion vacancy, in a cell of 32 formula units, as a (001) film at -1% strain", "what_changes": "the element X", "about": "These values are gathered from the members' own records, and the series may have further members that aren't given here. A pair of members is compared in the methods that have both. The methods disagree on it if two put it in opposite orders, each by more than any stated margin, and it's otherwise too close to tell if one is within that margin. Signs are counted likewise. A percentage is null where the mean size is within the margin. Agreement between methods doesn't show that they're right.", "quantities": [{"quantity": "the polar phase's static permittivity normal to the film", "methods_and_checks": ["DFT, for one domain at 0 K, from structures that the learned potential PET-MAD proposed. Each functional has its own relaxations. Against measurements, the static permittivity of stress-free cells in r²SCAN+rVV10 had errors of −31 to +145% (8 values) in HfO2 and its alloys and −11 to +27% (6 values) in ZrO2 and its alloys."], "members": [{"member": "Al", "r²SCAN+rVV10": 29.4, "r²SCAN": 30.5, "PBEsol": 29.6, "LDA": 27.5}, {"member": "Y", "r²SCAN+rVV10": 24.3, "r²SCAN": 24.8, "PBEsol": 25.1, "LDA": 24.1}, {"member": "La", "r²SCAN+rVV10": 25.6, "r²SCAN": 26.1, "PBEsol": 26.3, "LDA": 25.0}, {"member": "Gd", "r²SCAN+rVV10": 24.6, "r²SCAN": 25.1, "PBEsol": 25.4, "LDA": 24.3}, {"member": "Ga", "r²SCAN+rVV10": 27.5, "r²SCAN": 28.1, "PBEsol": 28.8, "LDA": 27.7}, {"member": "Sc", "r²SCAN+rVV10": 23.9, "r²SCAN": 24.4, "PBEsol": 24.8, "LDA": 23.6}], "agreement": {"margin": 0.3, "all methods": {"on_each_member's_sign": {"agree": 6, "disagree": 0}, "on_each_pair's_order": {"agree": 12, "disagree": 0, "too_close_to_tell": 3}}, "r²SCAN against r²SCAN+rVV10": {"on_each_member's_sign": {"agree": 6, "disagree": 0}, "on_each_pair's_order": {"agree": 14, "disagree": 0, "too_close_to_tell": 1}, "mean_difference": 0.617, "mean_absolute_difference_as_percent_of_the_mean_size": 2.4, "mean_absolute_difference_in_changes_between_members_as_percent_of_their_mean_size": 8.7}, "PBEsol against r²SCAN+rVV10": {"on_each_member's_sign": {"agree": 6, "disagree": 0}, "on_each_pair's_order": {"agree": 13, "disagree": 0, "too_close_to_tell": 2}, "mean_difference": 0.783, "mean_absolute_difference_as_percent_of_the_mean_size": 3.0, "mean_absolute_difference_in_changes_between_members_as_percent_of_their_mean_size": 16.0}, "LDA against r²SCAN+rVV10": {"on_each_member's_sign": {"agree": 6, "disagree": 0}, "on_each_pair's_order": {"agree": 13, "disagree": 0, "too_close_to_tell": 2}, "mean_difference": -0.517, "mean_absolute_difference_as_percent_of_the_mean_size": 2.3, "mean_absolute_difference_in_changes_between_members_as_percent_of_their_mean_size": 30.7}}}, {"quantity": "the polar phase's e33, in C/m²", "methods_and_checks": ["DFT, for one domain at 0 K, from structures that the learned potential PET-MAD proposed. Each functional has its own relaxations. Signs are for an axis along the polarisation, as counted from the fluorite structure. This quantity wasn't checked against measurements in HfO2 or ZrO2."], "members": [{"member": "Al", "r²SCAN+rVV10": -1.15, "r²SCAN": -0.97, "PBEsol": -0.89, "LDA": -0.91}, {"member": "Y", "r²SCAN+rVV10": -1.16, "r²SCAN": -0.96, "PBEsol": -1.06, "LDA": -1.28}, {"member": "La", "r²SCAN+rVV10": -1.25, "r²SCAN": -1.08, "PBEsol": -1.2, "LDA": -1.45}, {"member": "Gd", "r²SCAN+rVV10": -1.27, "r²SCAN": -1.06, "PBEsol": -1.15, "LDA": -1.39}, {"member": "Ga", "r²SCAN+rVV10": -0.86, "r²SCAN": -0.77, "PBEsol": -0.77, "LDA": -0.87}, {"member": "Sc", "r²SCAN+rVV10": -1.02, "r²SCAN": -0.85, "PBEsol": -0.96, "LDA": -1.15}], "agreement": {"margin": 0.015, "all methods": {"on_each_member's_sign": {"agree": 6, "disagree": 0}, "on_each_pair's_order": {"agree": 12, "disagree": 2, "too_close_to_tell": 1}}, "r²SCAN against r²SCAN+rVV10": {"on_each_member's_sign": {"agree": 6, "disagree": 0}, "on_each_pair's_order": {"agree": 13, "disagree": 1, "too_close_to_tell": 1}, "mean_difference": 0.17, "mean_absolute_difference_as_percent_of_the_mean_size": 15.2, "mean_absolute_difference_in_changes_between_members_as_percent_of_their_mean_size": 25.5}, "PBEsol against r²SCAN+rVV10": {"on_each_member's_sign": {"agree": 6, "disagree": 0}, "on_each_pair's_order": {"agree": 12, "disagree": 2, "too_close_to_tell": 1}, "mean_difference": 0.113, "mean_absolute_difference_as_percent_of_the_mean_size": 10.1, "mean_absolute_difference_in_changes_between_members_as_percent_of_their_mean_size": 45.1}, "LDA against r²SCAN+rVV10": {"on_each_member's_sign": {"agree": 6, "disagree": 0}, "on_each_pair's_order": {"agree": 12, "disagree": 2, "too_close_to_tell": 1}, "mean_difference": -0.0567, "mean_absolute_difference_as_percent_of_the_mean_size": 12.2, "mean_absolute_difference_in_changes_between_members_as_percent_of_their_mean_size": 93.1}}}, {"quantity": "the polar phase's d33 with its plane clamped, in pm/V", "methods_and_checks": ["DFT, for one domain at 0 K, from structures that the learned potential PET-MAD proposed. Each functional has its own relaxations. Signs are for an axis along the polarisation, as counted from the fluorite structure. This quantity wasn't checked against measurements in HfO2 or ZrO2."], "members": [{"member": "Al", "r²SCAN+rVV10": -3.1, "r²SCAN": -2.66, "PBEsol": -2.34, "LDA": -2.19}, {"member": "Y", "r²SCAN+rVV10": -2.98, "r²SCAN": -2.45, "PBEsol": -2.8, "LDA": -3.26}, {"member": "La", "r²SCAN+rVV10": -3.45, "r²SCAN": -2.96, "PBEsol": -3.41, "LDA": -3.96}, {"member": "Gd", "r²SCAN+rVV10": -3.36, "r²SCAN": -2.76, "PBEsol": -3.11, "LDA": -3.64}, {"member": "Ga", "r²SCAN+rVV10": -2.09, "r²SCAN": -1.89, "PBEsol": -1.94, "LDA": -2.09}, {"member": "Sc", "r²SCAN+rVV10": -2.49, "r²SCAN": -2.08, "PBEsol": -2.44, "LDA": -2.82}], "agreement": {"margin": 0.05, "all methods": {"on_each_member's_sign": {"agree": 6, "disagree": 0}, "on_each_pair's_order": {"agree": 13, "disagree": 2}}, "r²SCAN against r²SCAN+rVV10": {"on_each_member's_sign": {"agree": 6, "disagree": 0}, "on_each_pair's_order": {"agree": 15, "disagree": 0}, "mean_difference": 0.445, "mean_absolute_difference_as_percent_of_the_mean_size": 15.3, "mean_absolute_difference_in_changes_between_members_as_percent_of_their_mean_size": 25.3}, "PBEsol against r²SCAN+rVV10": {"on_each_member's_sign": {"agree": 6, "disagree": 0}, "on_each_pair's_order": {"agree": 13, "disagree": 2}, "mean_difference": 0.238, "mean_absolute_difference_as_percent_of_the_mean_size": 8.2, "mean_absolute_difference_in_changes_between_members_as_percent_of_their_mean_size": 44.4}, "LDA against r²SCAN+rVV10": {"on_each_member's_sign": {"agree": 6, "disagree": 0}, "on_each_pair's_order": {"agree": 13, "disagree": 2}, "mean_difference": -0.0817, "mean_absolute_difference_as_percent_of_the_mean_size": 13.2, "mean_absolute_difference_in_changes_between_members_as_percent_of_their_mean_size": 84.9}}}, {"quantity": "the tetragonal phase's static permittivity normal to the film, with its fourfold axis in the film's plane", "methods_and_checks": ["DFT, for one domain at 0 K, from structures that the learned potential PET-MAD proposed. Each functional has its own relaxations. Against measurements, the static permittivity of stress-free cells in r²SCAN+rVV10 had errors of −31 to +145% (8 values) in HfO2 and its alloys and −11 to +27% (6 values) in ZrO2 and its alloys."], "members": [{"member": "Al", "note": "In r²SCAN the tetragonal cell has distorted with the cell's own period, and only 57% of the Hf and Zr that could have eight bonds keep them. That can halve its permittivity. The other methods are in a less distorted form.", "r²SCAN+rVV10": 76.2, "r²SCAN": 44.9, "PBEsol": 78.7, "LDA": 49.9}, {"member": "Y", "r²SCAN+rVV10": 56.3, "r²SCAN": 82.0, "PBEsol": 60.3, "LDA": 47.3}, {"member": "La", "note": "In r²SCAN+rVV10 and PBEsol the tetragonal cell has distorted with the cell's own period, and only 69% of the Hf and Zr that could have eight bonds keep them. That can halve its permittivity. The other methods are in a less distorted form.", "r²SCAN+rVV10": 52.9, "PBEsol": 57.2, "LDA": 57.2}, {"member": "Ga", "note": "In r²SCAN the tetragonal cell has distorted with the cell's own period, and only 57% of the Hf and Zr that could have eight bonds keep them. That can halve its permittivity. The other methods are in a less distorted form. The tetragonal phase's ions don't respond linearly to fields of ±1 MV/cm in r²SCAN+rVV10, so its linear values may hold only for much smaller ones.", "r²SCAN+rVV10": 63.1, "r²SCAN": 65.5, "PBEsol": 65.9, "LDA": 48.7}, {"member": "Sc", "r²SCAN+rVV10": 64.3, "r²SCAN": 75.8, "PBEsol": 69.8, "LDA": 54.9}], "agreement": {"margin": 0.5, "all methods": {"on_each_member's_sign": {"agree": 5, "disagree": 0}, "on_each_pair's_order": {"agree": 1, "disagree": 9}}, "PBEsol against r²SCAN+rVV10": {"on_each_member's_sign": {"agree": 5, "disagree": 0}, "on_each_pair's_order": {"agree": 10, "disagree": 0}, "mean_difference": 3.82, "mean_absolute_difference_as_percent_of_the_mean_size": 6.1, "mean_absolute_difference_in_changes_between_members_as_percent_of_their_mean_size": 13.7}, "LDA against r²SCAN+rVV10": {"on_each_member's_sign": {"agree": 5, "disagree": 0}, "on_each_pair's_order": {"agree": 5, "disagree": 5}, "mean_difference": -11.0, "mean_absolute_difference_as_percent_of_the_mean_size": 20.3, "mean_absolute_difference_in_changes_between_members_as_percent_of_their_mean_size": 122.0}, "r²SCAN against r²SCAN+rVV10": {"on_each_member's_sign": {"agree": 4, "disagree": 0}, "on_each_pair's_order": {"agree": 1, "disagree": 5}, "mean_difference": 2.07, "mean_absolute_difference_as_percent_of_the_mean_size": 27.3, "mean_absolute_difference_in_changes_between_members_as_percent_of_their_mean_size": 295.7}}}, {"quantity": "the monoclinic phase's static permittivity normal to the film, with its long axis (when stress-free) along the film's normal and its twofold axis in the film's plane", "methods_and_checks": ["DFT, for one domain at 0 K, from structures that the learned potential PET-MAD proposed. Each functional has its own relaxations. Against measurements, the static permittivity of stress-free cells in r²SCAN+rVV10 had errors of −31 to +145% (8 values) in HfO2 and its alloys and −11 to +27% (6 values) in ZrO2 and its alloys."], "members": [{"member": "Al", "r²SCAN+rVV10": 15.5, "r²SCAN": 15.7, "PBEsol": 16.1, "LDA": 15.7}, {"member": "Y", "r²SCAN+rVV10": 15.3, "r²SCAN": 15.7, "PBEsol": 16.0, "LDA": 15.1}, {"member": "La", "r²SCAN+rVV10": 16.3, "r²SCAN": 16.6, "PBEsol": 16.8, "LDA": 15.9}, {"member": "Gd", "r²SCAN+rVV10": 15.4, "r²SCAN": 15.7, "PBEsol": 16.0, "LDA": 15.2}, {"member": "Ga", "r²SCAN+rVV10": 15.9, "r²SCAN": 16.2, "PBEsol": 16.5, "LDA": 15.6}, {"member": "Sc", "r²SCAN+rVV10": 15.3, "r²SCAN": 15.6, "PBEsol": 16.0, "LDA": 15.1}], "agreement": {"margin": 0.2, "all methods": {"on_each_member's_sign": {"agree": 6, "disagree": 0}, "on_each_pair's_order": {"agree": 7, "disagree": 0, "too_close_to_tell": 8}}, "r²SCAN against r²SCAN+rVV10": {"on_each_member's_sign": {"agree": 6, "disagree": 0}, "on_each_pair's_order": {"agree": 9, "disagree": 0, "too_close_to_tell": 6}, "mean_difference": 0.3, "mean_absolute_difference_as_percent_of_the_mean_size": 1.9, "mean_absolute_difference_in_changes_between_members_as_percent_of_their_mean_size": 14.5}, "PBEsol against r²SCAN+rVV10": {"on_each_member's_sign": {"agree": 6, "disagree": 0}, "on_each_pair's_order": {"agree": 9, "disagree": 0, "too_close_to_tell": 6}, "mean_difference": 0.617, "mean_absolute_difference_as_percent_of_the_mean_size": 3.9, "mean_absolute_difference_in_changes_between_members_as_percent_of_their_mean_size": 18.8}, "LDA against r²SCAN+rVV10": {"on_each_member's_sign": {"agree": 6, "disagree": 0}, "on_each_pair's_order": {"agree": 7, "disagree": 0, "too_close_to_tell": 8}, "mean_difference": -0.183, "mean_absolute_difference_as_percent_of_the_mean_size": 1.6, "mean_absolute_difference_in_changes_between_members_as_percent_of_their_mean_size": 47.8}}}]}